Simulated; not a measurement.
{"formula": "Ba4SiSeI2", "space_group": "P2/m", "property": "relaxed structure and formation energy", "method": {"name": "r²SCAN+rVV10", "program": "dft"}, "notes": ["A learned potential took the relaxation's first steps, and DFT finished it. No distortion of lower symmetry was looked for, except any that an order of spins or orbitals brings, so the crystal may be unstable against one.", "The values with spin–orbit coupling rest on a further run, with no atom moved. All the others leave it out.", "The hull is built from a list of measured and predicted phases of these elements, in the same method. Most of those were relaxed by a learned potential and then loosely by DFT, which in a few left the potential's cell as it was.", "A label such as Ba1 counts that element's sites, in the structure's order.", "Our list of phases has no other structure of this formula, so none was compared."], "caution": "Some of these results are doubtful; see the notes after them.", "values": {"formation_energy_eV_per_atom": -1.598, "energy_above_hull_meV_per_atom": 11, "cohesive_energy_eV_per_atom": 4.01, "band_gap_eV": 0.0, "states_at_fermi_level_per_eV_per_atom": 0.05, "unenhanced_sommerfeld_coefficient_mJ_per_K2_per_mol_of_atoms": 0.12, "density_g_per_cm3": 4.55, "volume_Å3_per_atom": 41.5, "magnetic_order": "none", "formation_energy_with_spin_orbit_eV_per_atom": -1.592, "band_gap_with_spin_orbit_eV": 0.0, "states_at_fermi_level_with_spin_orbit_per_eV_per_atom": 0.05, "dimensions_of_bonding": 3, "is_polar": false, "nearest_neighbours_Å": {"Ba–Si": 3.19, "Ba–Se": 3.3, "Ba–I": 3.63}, "neighbours": {"Ba1": "1 Si at 3.19 Å, 2 Se at 3.30 Å and 3 I (2 at 3.66 and 1 at 3.75 Å)", "Ba2": "2 Si at 3.26 Å, 1 Se at 3.32 Å and 3 I (1 at 3.63 and 2 at 3.69 Å)", "Si": "6 Ba (2 at 3.19 and 4 at 3.26 Å) [octahedron, angles 84 to 96°]", "Se": "6 Ba (4 at 3.30 and 2 at 3.32 Å)", "I1": "6 Ba (2 at 3.63 and 4 at 3.66 Å)", "I2": "6 Ba (4 at 3.69 and 2 at 3.75 Å)"}, "lowest_mixture_of_other_formulas": [{"formula": "Ba6SiSe2I3", "space_group": "C2/m", "share_of_atoms": 0.75, "formation_energy_eV_per_atom": -1.763, "structure_is_from": "Alexandria"}, {"formula": "Ba3SiI2", "space_group": "Fddd", "share_of_atoms": 0.188, "formation_energy_eV_per_atom": -1.344, "structure_is_from": "the Materials Project"}, {"formula": "BaSi", "space_group": "Cmcm", "share_of_atoms": 0.062, "formation_energy_eV_per_atom": -0.557, "structure_is_from": "the Materials Project"}], "energy_above_that_mixture_meV_per_atom": 11}, "structure": {"cell": {"a": 8.318, "b": 4.847, "c": 8.703, "beta": 108.86}, "sites": [["Ba", "2m", 0.255, 0, 0.7934], ["Ba", "2n", 0.2304, 0.5, 0.2103], ["Si", "1a", 0, 0, 0], ["Se", "1e", 0.5, 0.5, 0], ["I", "1f", 0, 0.5, 0.5], ["I", "1g", 0.5, 0, 0.5]], "relaxed_in": "r²SCAN+rVV10", "before_relaxation": {"source": "a calculated one from the Alexandria database", "space_group": "P2/m", "cell": {"a": 8.432, "b": 4.884, "c": 8.876, "beta": 108.6}, "sites": [["Ba", "2m", 0.2542, 0, 0.7967], ["Ba", "2n", 0.2283, 0.5, 0.208], ["Si", "1a", 0, 0, 0], ["Se", "1e", 0.5, 0.5, 0], ["I", "1f", 0, 0.5, 0.5], ["I", "1g", 0.5, 0, 0.5]]}}, "notes_on_the_results": {"notes": ["The states at the Fermi level are averaged over about 0.1 eV. Its bands overlap so little that this average may be what gives it most of them, so they and the Sommerfeld coefficient are only rough.", "Through its 2 Se and 3 I, Ba1 shares edges with 8 Ba, and corners with 9 Ba (Ba–Se/I–Ba 80 to 180°). Through its 1 Se and 3 I, Ba2 shares edges with 5 Ba, and corners with 10 Ba (Ba–Se/I–Ba 80 to 180°). That count leaves out Si.", "The formation energy is relative to bcc Ba, diamond Si, trigonal Se and solid I₂.", "No moments survive from a start with parallel spins.", "Any gap is under 0.05 eV, as the valence and conduction bands touch or nearly do.", "With spin–orbit coupling any gap is at most 0.05 eV.", "Its bands, in r²SCAN+rVV10, touch or overlap only slightly, and that functional can close a real gap."], "on_the_method": {"known_error": "On compounds with a large volume per atom in our tests, it missed measured formation enthalpies by 0.06 eV per atom and volumes by 1.7% on average. Its competing phases and elements may have used any of our builds. Put on one zero, their energies agreed within 0.13 meV per atom in nine of ten, but about one magnetic run in fifty ended in another state."}}, "run_times": {"relaxation_and_ground_state": ["The learned potential PET-MAD, first guess at the structure, which DFT may not use (8 atoms): 10 s on 4 vCPUs (Intel Xeon).", "r²SCAN+rVV10 single point, 2 runs (8 atoms): 16 s (32 k-points, spin-polarised) and 16 s (96 k-points, light settings) on 4 vCPUs (Intel Xeon).", "r²SCAN+rVV10 single point (8 atoms, 96 k-points, spin-polarised, light settings): 15 s on 16 vCPUs (Intel Xeon).", "r²SCAN+rVV10 relaxation, 3 runs (8 atoms): from 7 s (250 k-points, 2 steps) to 9 s (120 k-points, 4 steps) on 16 vCPUs (AMD EPYC), summing to 24 s.", "r²SCAN+rVV10 single point with band energies, 2 runs (8 atoms, 140 k-points): 5 s (bands at 5 k-points) and 14 s (bands at 216 k-points) on 16 vCPUs.", "r²SCAN+rVV10 single point with density of states (8 atoms, 54 k-points, 432-point k-mesh for the density of states): 9 s on 16 vCPUs (AMD EPYC).", "r²SCAN+rVV10+SOC single point with density of states (8 atoms, 54 k-points, 432-point k-mesh for the density of states): 3.0 min on 16 vCPUs (Intel Xeon).", "r²SCAN+rVV10+SOC single point with band energies (8 atoms, 54 k-points, bands at 10 k-points): 8 s on 16 vCPUs (AMD EPYC).", "Together these used 71 vCPU-minutes."]}}